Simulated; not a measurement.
{"series": "A molecule breaks one of a surface atom's bonds (the etchant: HF; the proton's relay: HF; the surface: β-Si₃N₄(0001) with 6.0 NH₂ and 6.0 NH per nm²; the site: 1; the bond: to *NH (a back bond); the atom's bonds to the solid: 3)", "what_changes": "the atom's end groups", "about": "These values are gathered from the members' own records, and the series may have further members that aren't given here. A pair of members is compared in the methods that have both. The methods disagree on it if two put it in opposite orders, each by more than any stated margin, and it's otherwise too close to tell if one is within that margin. Signs are counted likewise. A percentage is null where the mean size is within the margin. Agreement between methods doesn't show that they're right.", "quantities": [{"quantity": "the adsorption energy, in eV", "methods_and_checks": ["Plane-wave PAW DFT on slabs in the DFT code, with no zero-point terms. A learned potential proposed the structures, r²SCAN+rVV10 converged them, and any other method is a single point on those. Where 17 saddles from the same search were set against experiments, mostly for small molecules on silicon and metals, r²SCAN+rVV10's energy from the gas was off by 0.38 eV on average (70% of their mean size), and too low in 16. Against seven measured activation energies of eliminations from silanes, halodisilanes and germanes in the gas, r²SCAN+rVV10 with zero-point terms was off by 0.18 eV on average (8%), and missed our mark on the changes between like reactions (0.28 eV off, or about 100% of their mean size). On those molecules ωB97M-V (7%) and CCSD(T) (5%) met our marks. The highest step of one atom's removal didn't predict the measured activation energies of eight whole etches of Si and SiO₂, and missed our mark. Three of those, all by halogens or their atoms, had a stage for which no path to a stable product was found, and the other five were off by 0.8 eV on average (about 80%). RPBE has no dispersion term, so can put a state that dispersion binds, as it does a large adsorbed molecule, far too high. The methods' agreement is therefore also counted without it. A value “on a cluster” is a hybrid's on the slab, corrected to the named method on a cluster that is cut from it, and so isn't independent of that hybrid's."], "members": [{"member": "(NH₂)", "note": "Its own record lists a doubt. The bond may stay as a dative one, so this is an addition across it. In its adsorbed complex a proton is shared or has passed to a base.", "r²SCAN+rVV10": -1.68, "CCSD(T) on a cluster": -1.31, "HSE06-D3(BJ)": -1.53, "rev-vdW-DF2": -1.58, "RPBE": -0.99, "ωB97M-V": -1.42}, {"member": "F", "note": "Its own record lists a doubt. The bond may stay as a dative one, so this is an addition across it. In its adsorbed complex a proton is shared or has passed to a base.", "r²SCAN+rVV10": -1.72, "CCSD(T) on a cluster": -1.36, "HSE06-D3(BJ)": -1.58, "rev-vdW-DF2": -1.62, "RPBE": -1.04, "ωB97M-V": -1.46}], "agreement": {"margin": 0.03, "all methods but CCSD(T) on a cluster and RPBE": {"on_each_member's_sign": {"agree": 2, "disagree": 0}, "on_each_pair's_order": {"agree": 1, "disagree": 0}}, "all methods": {"on_each_member's_sign": {"agree": 2, "disagree": 0}, "on_each_pair's_order": {"agree": 1, "disagree": 0}}, "HSE06-D3(BJ) against r²SCAN+rVV10": {"on_each_member's_sign": {"agree": 2, "disagree": 0}, "on_each_pair's_order": {"agree": 1, "disagree": 0}, "mean_difference": 0.145, "mean_absolute_difference_as_percent_of_the_mean_size": 8.5, "mean_absolute_difference_in_changes_between_members_as_percent_of_their_mean_size": 25.0}, "rev-vdW-DF2 against r²SCAN+rVV10": {"on_each_member's_sign": {"agree": 2, "disagree": 0}, "on_each_pair's_order": {"agree": 1, "disagree": 0}, "mean_difference": 0.1, "mean_absolute_difference_as_percent_of_the_mean_size": 5.9, "mean_absolute_difference_in_changes_between_members_as_percent_of_their_mean_size": 0.0}, "ωB97M-V against r²SCAN+rVV10": {"on_each_member's_sign": {"agree": 2, "disagree": 0}, "on_each_pair's_order": {"agree": 1, "disagree": 0}, "mean_difference": 0.26, "mean_absolute_difference_as_percent_of_the_mean_size": 15.3, "mean_absolute_difference_in_changes_between_members_as_percent_of_their_mean_size": 0.0}, "CCSD(T) on a cluster against r²SCAN+rVV10": {"on_each_member's_sign": {"agree": 2, "disagree": 0}, "on_each_pair's_order": {"agree": 1, "disagree": 0}, "mean_difference": 0.365, "mean_absolute_difference_as_percent_of_the_mean_size": 21.5, "mean_absolute_difference_in_changes_between_members_as_percent_of_their_mean_size": 25.0}, "RPBE against r²SCAN+rVV10": {"on_each_member's_sign": {"agree": 2, "disagree": 0}, "on_each_pair's_order": {"agree": 1, "disagree": 0}, "mean_difference": 0.685, "mean_absolute_difference_as_percent_of_the_mean_size": 40.3, "mean_absolute_difference_in_changes_between_members_as_percent_of_their_mean_size": 25.0}}}, {"quantity": "the reaction energy, in eV", "methods_and_checks": ["Plane-wave PAW DFT on slabs in the DFT code, with no zero-point terms. A learned potential proposed the structures, r²SCAN+rVV10 converged them, and any other method is a single point on those. Where 17 saddles from the same search were set against experiments, mostly for small molecules on silicon and metals, r²SCAN+rVV10's energy from the gas was off by 0.38 eV on average (70% of their mean size), and too low in 16. Against seven measured activation energies of eliminations from silanes, halodisilanes and germanes in the gas, r²SCAN+rVV10 with zero-point terms was off by 0.18 eV on average (8%), and missed our mark on the changes between like reactions (0.28 eV off, or about 100% of their mean size). On those molecules ωB97M-V (7%) and CCSD(T) (5%) met our marks. The highest step of one atom's removal didn't predict the measured activation energies of eight whole etches of Si and SiO₂, and missed our mark. Three of those, all by halogens or their atoms, had a stage for which no path to a stable product was found, and the other five were off by 0.8 eV on average (about 80%). RPBE has no dispersion term, so can put a state that dispersion binds, as it does a large adsorbed molecule, far too high. The methods' agreement is therefore also counted without it. A value “on a cluster” is a hybrid's on the slab, corrected to the named method on a cluster that is cut from it, and so isn't independent of that hybrid's."], "members": [{"member": "(NH₂)", "note": "Its own record lists a doubt. The bond may stay as a dative one, so this is an addition across it. In its adsorbed complex a proton is shared or has passed to a base. It's to the lowest product found. The path's own product lies 0.59 eV lower in r²SCAN+rVV10, but is clearly another equation's.", "r²SCAN+rVV10": 0.2, "CCSD(T) on a cluster": 0.38, "HSE06-D3(BJ)": 0.38, "rev-vdW-DF2": 0.3, "RPBE": 0.87, "ωB97M-V": 0.33}, {"member": "F", "note": "Its own record lists a doubt. The bond may stay as a dative one, so this is an addition across it. In its adsorbed complex a proton is shared or has passed to a base.", "r²SCAN+rVV10": 0.05, "CCSD(T) on a cluster": 0.28, "HSE06-D3(BJ)": 0.2, "rev-vdW-DF2": 0.16, "RPBE": 0.65, "ωB97M-V": 0.21}], "agreement": {"margin": 0.03, "all methods but CCSD(T) on a cluster and RPBE": {"on_each_member's_sign": {"agree": 2, "disagree": 0}, "on_each_pair's_order": {"agree": 1, "disagree": 0}}, "all methods": {"on_each_member's_sign": {"agree": 2, "disagree": 0}, "on_each_pair's_order": {"agree": 1, "disagree": 0}}, "HSE06-D3(BJ) against r²SCAN+rVV10": {"on_each_member's_sign": {"agree": 2, "disagree": 0}, "on_each_pair's_order": {"agree": 1, "disagree": 0}, "mean_difference": 0.165, "mean_absolute_difference_as_percent_of_the_mean_size": 132.0, "mean_absolute_difference_in_changes_between_members_as_percent_of_their_mean_size": 20.0}, "rev-vdW-DF2 against r²SCAN+rVV10": {"on_each_member's_sign": {"agree": 2, "disagree": 0}, "on_each_pair's_order": {"agree": 1, "disagree": 0}, "mean_difference": 0.105, "mean_absolute_difference_as_percent_of_the_mean_size": 84.0, "mean_absolute_difference_in_changes_between_members_as_percent_of_their_mean_size": 6.7}, "ωB97M-V against r²SCAN+rVV10": {"on_each_member's_sign": {"agree": 2, "disagree": 0}, "on_each_pair's_order": {"agree": 1, "disagree": 0}, "mean_difference": 0.145, "mean_absolute_difference_as_percent_of_the_mean_size": 116.0, "mean_absolute_difference_in_changes_between_members_as_percent_of_their_mean_size": 20.0}, "CCSD(T) on a cluster against r²SCAN+rVV10": {"on_each_member's_sign": {"agree": 2, "disagree": 0}, "on_each_pair's_order": {"agree": 1, "disagree": 0}, "mean_difference": 0.205, "mean_absolute_difference_as_percent_of_the_mean_size": 164.0, "mean_absolute_difference_in_changes_between_members_as_percent_of_their_mean_size": 33.3}, "RPBE against r²SCAN+rVV10": {"on_each_member's_sign": {"agree": 2, "disagree": 0}, "on_each_pair's_order": {"agree": 1, "disagree": 0}, "mean_difference": 0.635, "mean_absolute_difference_as_percent_of_the_mean_size": 508.0, "mean_absolute_difference_in_changes_between_members_as_percent_of_their_mean_size": 46.7}}}]}